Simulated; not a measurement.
{"formula": "SrF2", "space_group": "Fm-3m", "property": "band gap's change with temperature", "method": {"name": "the non-adiabatic theory of Allen, Heine and Cardona, with r²SCAN's electrons and harmonic phonons from displaced atoms in a supercell, and a learned potential's thermal expansion", "program": "VASP 6.6.1, with our DFT code for the Born charges, the electronic permittivity and the expansion's effect on the gap; UPET 0.3.1 for the learned potentials; phonopy 4.13.0 to test the phonons; and our own scripts for the force constants, the longest polar waves, Fröhlich's estimate and the expansion", "known_error": "In our tests on tetrahedral group IV, III–V and II–VI semiconductors, 12 slopes near 300 K were typically 12% off measurement, mostly too gentle, and 15 zero-point shifts 40% off (most against the values in Miglio et al., arXiv:2011.12765), mostly too large in size, but other crystals may err far more: in LiH the method missed nearly all of the gap's measured fall from 0 to 300 K."}, "notes": ["Each shift, and each change of the cell, is from the static crystal, whose atoms are at rest. A band edge's shift is positive upward in energy. The edges' wave vectors are the ground state's, and a real or warm crystal may order its valleys otherwise. Excitons, spin–orbit coupling and the phonons' anharmonicity are left out.", "The thermal expansion is by the quasi-harmonic approximation to first order, in the learned potential PET-OMAD, on a structure that the potential relaxed and DFT didn't. Its strains are put on the cell that is given, and DFT gives their effect on the gap.", "Such potentials' expansions are typically 10 to 20% off measurement, and sometimes far more.", "The phonons were calculated in one supercell, of 48 atoms and with one wave vector for its electrons, and interpolated to a mesh of 28×28×28, with a correction for longer polar waves.", "A broadening of the levels by 20 meV leaves the polar phonons' part of the slope unsure by about 20%, and usually too steep.", "Fröhlich's binding, αħω, is what the field of the polar phonons alone would give a carrier at its band edge, and is only for comparison. Its mass is the square of the mean of √m over directions and over the edge's bands, a polar phonon's energy from the edge.", "The gap at 300 K is the ground state's gap plus the shift, so it has that gap's error.", "The remaining notes are on the crystal's structure and ground state.", "The gap of a halide in r²SCAN is typically 25 to 35% too narrow, by our tests."], "caution": "Some of these results are doubtful; see the notes after them.", "structure": {"cell": {"a": 5.791}, "sites": [["Sr", "4a", 0, 0, 0], ["F", "8c", 0.25, 0.25, 0.25]], "relaxed_in": "r²SCAN", "starting_structure": "a measured one from the Crystallography Open Database"}, "values": {"slope_at_300_K_meV_per_K": -2.05, "zero_point_shift_meV": -738, "shift_at_300_K_meV": -1100, "change_from_0_to_300_K_meV": -362, "band_gap_at_300_K_in_r²SCAN_eV": 6.5, "by_vibrations_at_a_fixed_lattice": {"slope_at_300_K_meV_per_K": -1.73, "zero_point_shift_meV": -683, "shift_at_300_K_meV": -981}, "by_thermal_expansion": {"slope_at_300_K_meV_per_K": -0.32, "zero_point_shift_meV": -55, "shift_at_300_K_meV": -118}, "valence_edge_at_a_fixed_lattice": {"at": "X", "slope_at_300_K_meV_per_K": 1.26, "zero_point_shift_meV": 467, "shift_at_300_K_meV": 689}, "conduction_edge_at_a_fixed_lattice": {"at": "Γ", "slope_at_300_K_meV_per_K": -0.47, "zero_point_shift_meV": -217, "shift_at_300_K_meV": -292}, "frohlich_coupling": {"hole": 9.5, "electron": 3.8}, "frohlich_binding_meV": {"hole": 460, "electron": 183}, "frohlich_mass_m_e": {"hole": 3.4, "electron": 0.53}, "mean_electronic_permittivity": 2.2, "mean_static_permittivity": 6.5, "mean_polar_phonon_meV": 48, "mean_phonon_meV": 27, "rms_displacement_along_one_axis_pm": {"F": {"0 K": 6.3, "300 K": 10.0}, "Sr": {"0 K": 3.9, "300 K": 8.2}}, "volume_change_in_a_learned_potential_percent": {"0 K": 1.01, "300 K": 2.2}}, "measured": ["Measured: electronic permittivity 2.07 (fluorite, 80 K).", "Measured: electronic permittivity 2.07 (on a single crystal).", "Measured: static permittivity 6.2 (fluorite, 298 K).", "Measured: static permittivity 6.3 (fluorite, 200 K).", "Measured: static permittivity 6.6."], "ground_state": {"method": "r²SCAN", "program": "our DFT code", "energy_above_hull_meV_per_atom": 0, "band_gap_eV": 7.6, "magnetic_order": "none"}, "notes_on_the_results": {"notes": ["A second learned potential, PET-MAD, gives its own expansion, likewise of a structure that it relaxed, which moves the gap by −49 meV at 0 K and −101 meV at 300 K, with a slope of −0.274 meV/K.", "Halving that mesh moves the shifts at 0 and 300 K by 13 and 12 meV, and the slope by 0.00 meV/K.", "A hole couples so strongly that it may well trap itself, which this theory leaves out.", "In VASP's runs for the vibrations, the gap between the wave vectors of the ground state's edges is 7.61 eV before any shift."]}, "run_times": {"this_property": ["Our DFT code, r²SCAN single point, 8 runs (3 atoms): from 3 s (9×9×9 k-mesh) to 5 s (6×6×6 k-mesh) on 4 vCPUs, summing to 28 s.", "Our DFT code, r²SCAN DFPT permittivity and Born charges with their ground state (3 atoms, 6×6×6 k-mesh, further k-points of its own for the field's response): 7 s on 4 vCPUs (AMD EPYC).", "The learned potential PET-OMAD, relaxation, and quasi-harmonic phonons in supercells (3-atom unit cell): 26 s on 4 vCPUs (AMD EPYC).", "Our DFT code, r²SCAN single point with band energies, 10 runs (3 atoms, 6×6×6 k-mesh): from 3 s to 4 s (both of those: bands at 33 k-points) on 4 vCPUs (AMD EPYC), summing to 31 s.", "The learned potential PET-MAD, relaxation, and quasi-harmonic phonons in supercells (3-atom unit cell): 37 s on 4 vCPUs (AMD EPYC)."]}}